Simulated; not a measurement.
{"formula": "BaMnRuP2", "space_group": "I-4m2", "property": "band gap", "method": {"name": "HSE06, without phonons or spin–orbit coupling", "program": "dft", "known_error": "In our tests HSE06 closed several narrow gaps, of up to 0.3 eV, and an optical one of 0.75 eV. A zero can also be false where the real crystal has a lower symmetry."}, "notes": ["The run keeps the crystal's symmetry, so it could miss a gap that needs orbitals or charges to order.", "The remaining notes are on the crystal's structure and ground state.", "r²SCAN can give a metal moments that are too large, or that the real one lacks, and can choose the wrong order."], "caution": "The crystal's structure or ground state is in some doubt; see the notes after the results.", "structure": {"cell": {"a": 3.899, "c": 12.952}, "sites": [["Ba", "2a", 0, 0, 0], ["Mn", "2c", 0, 0.5, 0.25], ["Ru", "2d", 0, 0.5, 0.75], ["P", "4e", 0, 0, 0.3499]], "relaxed_in": "r²SCAN", "starting_structure": "a calculated one from the Open Quantum Materials Database"}, "values": {"band_gap_eV": 0.0}, "ground_state": {"method": "r²SCAN", "program": "dft", "energy_above_hull_meV_per_atom": 109, "band_gap_eV": 0.0, "magnetic_order": "ferromagnetic", "kind_of_order_is_decided_in_this_method": false}, "notes_on_the_results": {"notes": ["Neither spin has a gap at the Fermi level in HSE06.", "The remaining notes are on the crystal's structure and ground state.", "The magnetic order is undecided, since the lowest states are too close to rank with confidence."]}, "run_times": {"this_property": ["HSE06 single point with band energies (5 atoms, 147 k-points, bands at 12 k-points, spin-polarised): 36 s on 16 vCPUs (AMD EPYC).", "HSE06 single point (5 atoms, 147 k-points, spin-polarised): 17 s on 16 vCPUs (AMD EPYC).", "Together these used 14 vCPU-minutes."]}}